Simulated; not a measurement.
{"formula": "CaCuO2", "space_group": "Cmmm", "property": "barrier to an atom's migration", "of": {"atom": "O", "mechanism": "vacancy", "path": "the easiest"}, "method": {"name": "a search for hops in the learned potential PET-OMat, which gave no path to be calculated in r²SCAN", "program": "UPET 0.3.1 and ASE 3.30", "known_error": "Nonmetals' vacancies in metals weren't tested against measurements, but plain r²SCAN missed 15 measured barriers of other vacancies by 0.12 eV on average; none of those tests was on a magnet."}, "notes": ["Within one search, any second potential only recalculates the energies, with no atom moved, and its figures aren't given here.", "The remaining notes are on the crystal's structure and ground state.", "Without a U, r²SCAN can turn an insulating oxide or halide with moments into a metal.", "r²SCAN can give a metal moments that are too large, or that the real one lacks, and can choose the wrong order."], "caution": "The crystal's structure or ground state is in some doubt; see the notes after the results.", "structure": {"cell": {"a": 6.677, "b": 9.257, "c": 3.106}, "sites": [["Ca", "4e", 0.25, 0.25, 0], ["Cu", "2c", 0.5, 0, 0.5], ["Cu", "2d", 0, 0, 0.5], ["O", "4g", 0.1856, 0, 0], ["O", "4j", 0, 0.2992, 0.5]], "relaxed_in": "r²SCAN", "starting_structure": "a calculated one from the Materials Project"}, "values": {"barrier_eV": null}, "ground_state": {"method": "r²SCAN", "program": "dft", "energy_above_hull_meV_per_atom": 102, "magnetic_order": "antiferromagnetic"}, "notes_on_the_results": {"notes": ["No barrier is given, since in the learned potential PET-OMat the atoms round the vacancy rearrange too far for it to be followed from site to site, which can be a sign that the crystal itself is unstable. That rests on structures that the potential relaxed and DFT didn't.", "The remaining notes are on the crystal's structure and ground state.", "Another structure of this formula, one from the Materials Project in space group P4/mmm, lies 94 meV per atom below the crystal."]}, "run_times": {"this_property": ["The learned potential PET-OMat, relaxations and nudged elastic bands for a vacancy's hops, unfinished (63 atoms): 1.7 h on 16 vCPUs (Intel Xeon)."]}}